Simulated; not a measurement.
{"formula": "Ge4Te3Se", "space_group": "R3m", "property": "point defect", "of": {"defect": "Ni on Ge's site", "site": ["Ge", "9b", 0.1575, 0.8425, 0.3335]}, "method": {"name": "HSE06 supercell at one k-point, with the atoms held where r²SCAN+rVV10 left them after a search in PBEsol, and corrected for its size", "program": "VASP 6.6.1, with our DFT code for the band gap and the permittivities, our DFT code for the step to the valence-band top, and pydefect 0.10.1 for the correction", "known_error": "Twelve levels of V to Ni in five semiconductors, none an oxide or halide, lay 0.2 eV too near the valence band on average and up to 0.75. Any check of this hybrid's levels against measurement, here or in the notes, used r²SCAN's step from the supercell's highest filled level to the valence-band top. None was repeated with the hybrid's own step, which is used here. That step is calculated in our DFT code, and is taken to be the same in VASP. At its one k-point the perfect supercell has relaxed to a structure that differs by 0.06 Å (root mean square) from the crystal's own cell. The band edges are that cell's, and the supercell's may differ, so the levels' places in the gap are less sure."}, "notes": ["Charges from +2 to −2 were calculated, in a supercell of 48 atoms whose images lie 10.2 Å apart. There, at one mean-value k-point, away from Γ, VASP relaxed 26 defect structures with PBEsol, and then, with r²SCAN+rVV10, the best at each charge that the defect held. A relaxation stops, often at its first step in the second functional, once it is predicted to gain under 4 meV more in the first or 8 meV in the second, and that gain is counted. One that runs out of steps may have up to 50 meV left. The size correction (after Kumagai and Oba) uses a static permittivity of 38 to 106 by axis, from our DFT code's perturbation theory with r²SCAN. That functional gives this crystal a direct gap of only 0.35 eV, so the permittivity is a rough one, from a coarse k-mesh that avoids the points of high symmetry. Of two sites it is on the one that is lowest at a charge of 0, by 0.03 eV in PBEsol. Its other charges were started only there, and on another site its levels may differ.", "The remaining notes are on the crystal's structure and ground state.", "The ground state's two gaps alone don't show whether spin–orbit coupling has inverted the bands."], "caution": "Some of these results are doubtful; see the notes after them.", "values": {"host_band_gap_eV": 0.48, "stable_charges": [0, -1, -2], "transition_levels": [{"charges": "0/-1", "above_valence_band_eV": 0.43, "below_conduction_band_eV": 0.05}, {"charges": "-1/-2", "above_valence_band_eV": 0.48, "below_conduction_band_eV": 0.0}]}, "structure": {"cell": {"a": 8.236, "c": 10.785}, "sites": [["Ge", "3a", 0, 0, 0], ["Ge", "9b", 0.1575, 0.8425, 0.3335], ["Te", "9b", 0.1664, 0.8336, 0.802], ["Se", "3a", 0, 0, 0.4559]], "relaxed_in": "r²SCAN+rVV10", "starting_structure": "an ordered model of a disordered alloy, made by putting other elements into a structure from the Materials Project or the Crystallography Open Database and relaxing it with the learned potential PET-OMat"}, "ground_state": {"method": "r²SCAN+rVV10", "program": "our DFT code", "energy_above_hull_meV_per_atom": 47, "magnetic_order": "none"}, "notes_on_the_results": {"notes": ["VASP then ran HSE06 on four of the defect's structures and on the perfect cell, with the atoms held. Those are the states that were stable in r²SCAN or might become so, and the hybrid hasn't tested any other charge. The valence-band top is the perfect cell's highest level, moved by HSE06's own step from its k-point to the true top, and the gap of 0.5 eV is HSE06's by our DFT code. These values leave out spin–orbit coupling, which narrows the ground state's gap by 0.06 eV. The step from the perfect cell's highest filled level to the valence-band top is 0.15 eV, by two HSE06 runs in our DFT code on r²SCAN+rVV10's structures: the perfect supercell at its one k-point, and the crystal's own cell on a k-mesh. Having only one k-point shifts that level, usually downwards through the exact exchange, and counting the step from it cancels that error.", "As the Fermi level rises through the gap, the defect's charge goes from 0 to −1, then −2. (0/−1) lies 0.43 eV above the valence-band top and 0.05 eV below the conduction-band bottom. (−1/−2) lies 0.48 eV above the valence-band top and 0.00 eV below the conduction-band bottom. No positive state was found to be stable in the gap.", "Counting from the valence-band top, the study from r²SCAN+rVV10's energies, in the same gap, has (0/−2) at 0.20 eV.", "At a charge of 0, with two unpaired electrons and 79% of the atoms' spin on one Ni, it has 1 Se at 2.44 Å and 4 Te at 2.66 to 3.27 Å, where Ge had 1 Se at 2.61 Å and 4 Te at 2.84 to 3.15 Å. At a charge of −1, with one unpaired electron and 80% of the atoms' spin on one Ni, it has 3 Ge at 2.48 to 2.85 Å, 1 Se at 2.55 Å and 3 Te at 2.57 to 2.61 Å, where Ge had 1 Se at 2.61 Å and 4 Te at 2.84 to 3.15 Å, and lies 2.4 Å off the site. At a charge of −2, it has 1 Se at 2.33 Å, 2 Ge at 2.37 to 2.52 Å and 3 Te at 2.61 to 2.79 Å, where Ge had 1 Se at 2.61 Å and 4 Te at 2.84 to 3.15 Å, and lies 2.4 Å off the site.", "In HSE06 some of the charge is in a band at a charge of +1, so that state is left out.", "Where Ni has a partly filled d or f shell, its levels are less sure, since its structures and spins are r²SCAN's, and a hybrid too can misplace such a shell. That near the conduction-band bottom, and at so high a charge, (−1/−2) may not lie in the gap at all, given the error of the correction for the cell's size.", "At a charge of −1 and −2 it has moved so far that it is really an interstitial beside a vacancy. An electron that might trap itself beside it wasn't sought. Only the nearest neighbours are listed, so longer bonds may be left out.", "The charge −1 is stable by only 0.02 eV, which is within this method's error, so it may not be stable at all.", "The remaining notes are on the crystal's structure and ground state.", "In r²SCAN+rVV10, a gap as narrow as this crystal's is often half the real one, or less."]}, "run_times": {"this_property": ["Our DFT code, r²SCAN single point, 2 runs (8 atoms): 6 s (54 k-points) and 7 s (196 k-points) on 4 vCPUs (AMD EPYC).", "Our DFT code, r²SCAN single point with band energies, 4 runs (8 atoms, 108 k-points): from 9 s (bands at 28 k-points) to 20 s (bands at 101 k-points) on 4 vCPUs (AMD EPYC), summing to 49 s.", "Our DFT code, HSE06 single point with band energies (8 atoms, 80 k-points, bands at 3 k-points): 69 s on 16 vCPUs (AMD EPYC).", "Our DFT code, r²SCAN DFPT permittivity and Born charges with their ground state (8 atoms, 50 k-points): 2.4 min on 4 vCPUs (AMD EPYC).", "Our DFT code, r²SCAN DFPT Γ-point phonons with their ground state (8 atoms, 50 k-points): 22 s on 16 vCPUs (AMD EPYC).", "pydefect, finite-size charge corrections, 32 runs: 2 to 3 s each on 4 vCPUs, summing to 76 s.", "Our DFT code, HSE06 single point of the perfect supercell for the step to the valence-band top (48 atoms, 1 k-point): 43 s on 16 vCPUs (Intel Xeon).", "Our DFT code, HSE06 single point with band edges for the step to the valence-band top (8 atoms, 125 k-points): 15 s on 16 vCPUs (Intel Xeon).", "Its runs, timed or not, include those on the perfect crystal, and the semilocal search for the defect's structures."]}}